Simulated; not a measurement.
{"series": "Ti in place of Co at the grain boundaries of CoAl (CsCl type)", "what_changes": "the boundary", "about": "These values are gathered from the members' own records, and the series may have further members that aren't given here. A pair of members is compared in the methods that have both. The methods disagree on it if two put it in opposite orders, each by more than any stated margin, and it's otherwise too close to tell if one is within that margin. Signs are counted likewise. A percentage is null where the mean size is within the margin. Agreement between methods doesn't show that they're right.", "quantities": [{"quantity": "segregation energy, in eV: the guest's lowest form at the boundary less its lowest in the bulk, so negative where it's bound", "methods_and_checks": ["A guest is kept to its named sort of site, in the bulk too, though it may prefer another. In our tests on 6 cases in conducting compounds, twice the area moved the lowest segregation energy by 0.03 eV on average (3% of the mean size, and at most 0.05 eV), and the change in the work of separation by 0.02 eV on average (2% of the mean size, and at most 0.03 eV). Harder searches on other potentials found a form over 0.05 eV lower, in the bulk or at the boundary, in 1 of 20 random cases, and on the faces in 1 of 20. The wider cells were of NiAl, RuAl and TiN, the searches were in those, ZrN and TaN, and neither had a silicide or an antisite. Too few measurements could be compared to pass or fail our segregation energies in conducting compounds. Against the only one, a loosely measured free energy in NiAl, r²SCAN bound the guest too strongly, by 438% of the measured size."], "members": [{"member": "Σ3 (112)[1-10] symmetric tilt boundary"}, {"member": "Σ5 (310)[001] symmetric tilt boundary"}]}, {"quantity": "change in the ideal work of separation, in eV for each guest, when the boundary is parted into two free faces, with the guest in its lowest form on or just under either face", "methods_and_checks": ["A guest is kept to its named sort of site, in the bulk too, though it may prefer another. In our tests on 6 cases in conducting compounds, twice the area moved the lowest segregation energy by 0.03 eV on average (3% of the mean size, and at most 0.05 eV), and the change in the work of separation by 0.02 eV on average (2% of the mean size, and at most 0.03 eV). Harder searches on other potentials found a form over 0.05 eV lower, in the bulk or at the boundary, in 1 of 20 random cases, and on the faces in 1 of 20. The wider cells were of NiAl, RuAl and TiN, the searches were in those, ZrN and TaN, and neither had a silicide or an antisite. Too few measurements could be compared to pass or fail our changes to cohesion in conducting compounds. r²SCAN had the right sign for 0 of 2 guests that mechanical tests find to strengthen NiAl's boundaries, or for 2 of 2 with the guest left where the cut finds it. No other compound was checked."], "members": [{"member": "Σ3 (112)[1-10] symmetric tilt boundary"}, {"member": "Σ5 (310)[001] symmetric tilt boundary"}]}]}